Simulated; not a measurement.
{"formula": "SnO2", "space_group": "P4_2/mnm", "property": "an error bar on a formation energy", "method": {"name": "BEEF-vdW's ensemble, starting from the crystal as relaxed in r²SCAN", "program": "VASP 6.6.1", "settings": {"compare": "elements"}, "run_in": "BEEF-vdW", "as_run": ["Energies in BEEF-vdW, by VASP. Each spread is one standard deviation over its ensemble of functionals, with the structures and densities held.", "The crystal was relaxed again in BEEF-vdW, and its volume grew by 4.8%."], "by_quantity": ["formation energy: BEEF-vdW, with its ensemble's spread"], "in_general": "The crystal, its elements and competing phases are relaxed in BEEF-vdW, a trained functional with an ensemble of variants (Wellendorff et al., 2012). Of our 124 nonmagnetic compounds, 65% had a measured enthalpy within one spread. BEEF-vdW's formation enthalpies were 0.18 eV per atom too shallow for insulators, 0.12 for carbides, nitrides and borides, and about right for intermetallics. The spread misses errors that all variants share, as in NiO. VASP gives the energies, their parts, forces and stresses, and ASE makes the ensemble's members from the parts. Our own scripts step the structures to their minima, take differences between phases, and work out the members' spread and shares."}, "notes": ["Energies in BEEF-vdW, by VASP. Each spread is one standard deviation over its ensemble of functionals, with the structures and densities held.", "It wasn't set against any competing phase."], "values": {"formation_energy_in_BEEF-vdW_in_eV_per_atom": -1.631, "spread_of_the_formation_energy_over_BEEF-vdW's_ensemble_in_eV_per_atom": 0.183}, "structure": {"cell": {"a": 4.76, "c": 3.201}, "sites": [["Sn", "2a", 0, 0, 0], ["O", "4f", 0.3059, 0.3059, 0]], "relaxed_in": "r²SCAN", "starting_structure": "a measured one from the Crystallography Open Database"}, "notes_on_the_results": {"notes": ["The crystal was relaxed again in BEEF-vdW, and its volume grew by 4.8%.", "Formation energy: −1.631 eV per atom, with a spread of 0.183, from grey Sn (space group Fd-3m) and O₂ molecules."], "on_the_method": {"uncertainty_of_the_calculation": {"formation energy": "0.18 eV per atom"}}}, "run_times": {"this_calculation": ["VASP, BEEF-vdW single point, 2 runs (6 atoms): 27 s (72 k-points, light settings) and 32 s (250 k-points) on 16 vCPUs (AMD EPYC).", "The learned potential PET-OMat, finite-difference Hessian to precondition DFT's relaxation, 2 runs (6 atoms): 8 to 9 s each on 4 vCPUs (AMD EPYC).", "VASP, BEEF-vdW relaxation, 2 runs (6 atoms): 50 s (72 k-points, 4 steps) and 88 s (175 k-points, 3 steps) on 16 vCPUs.", "VASP, BEEF-vdW single point with its error ensemble, 3 runs: from 30 s (2 atoms, 11×11×11 k-mesh) to 4.4 min (2 atoms, 1 k-point, spin-polarised) on 16 vCPUs (AMD EPYC), summing to 5.5 min.", "Together these used 2.3 vCPU-hours."]}}